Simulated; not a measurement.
{"formula": "Cr2AgAu9", "space_group": "P4/mmm", "property": "electric field gradients and quadrupole couplings", "method": {"name": "r²SCAN", "program": "dft", "known_error": "These runs use the DFT code's usual PAW data, as the ground state did."}, "notes": ["The gradients are for atoms at rest. Vzz is the tensor's principal value of largest size. A coupling is the size of eQVzz/h, for the isotope's tabulated quadrupole moment Q (Stone, IAEA, INDC(NDS)-0833, 2021). A site's number counts its element's sites in the structure's order.", "Spin–orbit coupling is left out, which can move the gradients at and beside Au. In our tests it moved some heavy elements' by next to nothing, and Bi's in Bi₂Se₃ by over half.", "The gradients are those of the magnetic state, whose order, uneven filling of the orbitals or slight distortion can give a site a gradient or an asymmetry that the structure's symmetry forbids. Where it makes a site's atoms differ, the largest is given. An NQR line leaves out the hyperfine field of that order, which would split it.", "The remaining notes are on the crystal's structure and ground state.", "r²SCAN puts the magnetic metals Cr, Fe and Co too low in energy beside many of their compounds, so one that has been made can seem unstable, most of all where that element is among its competing phases.", "r²SCAN can give a metal moments that are too large, or that the real one lacks, and can choose the wrong order."], "caution": "Some of these results are doubtful; see the notes after them.", "structure": {"cell": {"a": 4.1, "c": 12.266}, "sites": [["Cr", "2g", 0, 0, 0.3336], ["Ag", "1a", 0, 0, 0], ["Au", "1c", 0.5, 0.5, 0], ["Au", "2e", 0, 0.5, 0.5], ["Au", "2h", 0.5, 0.5, 0.3345], ["Au", "4i", 0, 0.5, 0.1699]], "relaxed_in": "r²SCAN", "starting_structure": "a calculated one from the Alexandria database"}, "values": {"sites": {"Cr": {"Vzz_1e21_V_per_m2": -0.15, "asymmetry": 0.0, "isotope": "53Cr", "quadrupole_coupling_size_MHz": 0.529, "highest_NQR_line_MHz": 0.264}, "Ag": {"Vzz_1e21_V_per_m2": 0.33, "asymmetry": 0.0}, "Au1": {"Vzz_1e21_V_per_m2": -1.98, "asymmetry": 0.0, "Vzz_axis": "along c", "isotope": "197Au", "quadrupole_coupling_size_MHz": 26.1, "highest_NQR_line_MHz": 13.1}, "Au2": {"Vzz_1e21_V_per_m2": -2.77, "asymmetry": 0.19, "Vzz_axis": "at right angles to c", "isotope": "197Au", "quadrupole_coupling_size_MHz": 36.6, "highest_NQR_line_MHz": 18.4}, "Au3": {"Vzz_1e21_V_per_m2": -3.38, "asymmetry": 0.0, "Vzz_axis": "along c", "isotope": "197Au", "quadrupole_coupling_size_MHz": 44.7, "highest_NQR_line_MHz": 22.4}, "Au4": {"Vzz_1e21_V_per_m2": -3.14, "asymmetry": 0.03, "Vzz_axis": "at right angles to c", "isotope": "197Au", "quadrupole_coupling_size_MHz": 41.6, "highest_NQR_line_MHz": 20.8}}}, "ground_state": {"method": "r²SCAN", "program": "dft", "energy_above_hull_meV_per_atom": 18, "magnetic_order": "ferromagnetic"}, "notes_on_the_results": {"notes": ["By Löwdin's projections in the DFT code, Au2's d orbitals hold 9.74 electrons, and dxy + dx²−y² − (dxz + dyz)/2 − dz² is 0.00, with z along the axis of Vzz; Au3's d orbitals hold 9.74 electrons, and dxy + dx²−y² − (dxz + dyz)/2 − dz² is 0.00, with z along the axis of Vzz; Au4's d orbitals hold 9.76 electrons, and dxy + dx²−y² − (dxz + dyz)/2 − dz² is 0.00, with z along the axis of Vzz. These counts move charge from anions to cations, so they compare only between sites with like neighbours, and to about 0.03 electron. A positive imbalance makes Vzz more positive, but uneven p orbitals, which aren't counted, often outweigh it.", "The gradient at Au1, Au2, Au3 and Au4 is less sure than the known error says. Those of linear gold(I) were 11 to 38% too small, and those of square-planar gold(III) up to 1.9 mm/s off, most of all where the measured one is near zero.", "At Cr and Ag, a coarser mesh of k-points may change the gradient by up to a quarter, or by 0.04 × 10²¹ V/m² where it is small."]}, "run_times": {"this_property": ["r²SCAN single point with electric field gradients (12 atoms, 968 k-points, spin-polarised): 85 s on 16 vCPUs (Intel Xeon).", "r²SCAN single point with electric field gradients on a coarser k-mesh as a check (12 atoms, 432 k-points, spin-polarised): 84 s on 4 vCPUs (Intel Xeon).", "r²SCAN single point (12 atoms, 432 k-points, spin-polarised): 28 s on 16 vCPUs (AMD EPYC).", "Together these used 36 vCPU-minutes."]}}